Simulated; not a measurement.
{"formula": "Ni2InGa", "space_group": "P6_3/mmc", "property": "Bader charges", "method": {"name": "r²SCAN, with Bader's analysis of the density", "program": "our DFT code", "known_error": "In our tests on over 100 crystals, our DFT code's and VASP's mean charges of an element differed by 0.01 e in the median, and by about 0.3 e at most, in perchlorates, where our DFT code's match a calculation with all the electrons."}, "notes": ["A Bader charge is not an oxidation state: in a salt it's usually smaller, and in an alloy it also counts how the atoms share the space.", "Our own script averages the atoms' charges, and gives any maximum of the density on a bond between two like atoms of a non-metal or metalloid to those atoms.", "Electrons between the atoms, as in an electride, count as an atom's unless the density has a maximum there."], "values": {"mean_charges_e": {"Ni": -0.39, "In": 0.52, "Ga": 0.26}, "mean_basin_volumes_Å3": {"Ni": 13.2, "In": 16.9, "Ga": 13.7}}, "structure": {"cell": {"a": 4.041, "c": 8.049}, "sites": [["Ni", "4f", "1/3", "2/3", 0.5813], ["In", "2c", "1/3", "2/3", 0.25], ["Ga", "2a", 0, 0, 0]], "relaxed_in": "r²SCAN", "starting_structure": "a calculated one from the Alexandria database"}, "ground_state": {"method": "r²SCAN", "program": "our DFT code", "energy_above_hull_meV_per_atom": 21, "magnetic_order": "none"}, "run_times": {"this_property": ["Our DFT code, r²SCAN single point with Bader charges (8 atoms, 864 k-points): 29 s on 4 vCPUs (AMD EPYC)."]}}